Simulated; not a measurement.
{"formula": "Sr2PtAu2", "space_group": "C2/m", "property": "plasma frequency and Fermi velocity", "method": {"name": "r²SCAN", "program": "The DFT code and BoltzTraP2 26.3.1", "known_error": "In our tests on 28 metals, its plasma frequencies missed the measured ones by 13% in the median and were mostly too high, most of all in the magnets Fe and FeSn, at 1.7 and 2.6 times the measured."}, "notes": ["BoltzTraP2 interpolated the bands from 5931 irreducible k-points. The sums over the Fermi surface are at 300 K, without spin–orbit coupling. The plasma frequency is Drude's, unscreened. All electrons are taken to have one mean free path λ, which isn't calculated. Correlations that make electrons heavier are left out."], "values": {"plasma_frequency_eV": 3.32, "rms_fermi_velocity_1e5_m_per_s": 6.01, "resistivity_times_mean_free_path_1e-16_ohm_m2": 28.2, "lowest_plasma_frequency_eV": 2.88, "highest_plasma_frequency_eV": 3.78, "resistivity_times_mean_free_path_along_best_axis_1e-16_ohm_m2": 21.6, "resistivity_times_mean_free_path_along_worst_axis_1e-16_ohm_m2": 40.8}, "structure": {"cell": {"a": 11.382, "b": 4.424, "c": 11.99, "beta": 118}, "sites": [["Sr", "4i", 0.053, 0, 0.3615], ["Sr", "4i", 0.1977, 0, 0.1133], ["Pt", "4i", 0.2738, 0, 0.6894], ["Au", "4i", 0.3695, 0, 0.4161], ["Au", "4i", 0.4785, 0, 0.112]], "relaxed_in": "r²SCAN", "starting_structure": "a calculated one from the Alexandria database"}, "ground_state": {"method": "r²SCAN", "program": "dft", "energy_above_hull_meV_per_atom": 44, "magnetic_order": "none"}, "notes_on_the_results": {"notes": ["The plasma frequency is 3.78 eV at 7° from [101], 3.24 along b and 2.88 at 10° from [10−1], with a root mean square of 3.32. On their own k-mesh, these sums have 0.31 states per eV and atom at the Fermi level.", "The resistivity times λ is 21.6 × 10⁻¹⁶ Ω m² along [101], 28.0 along b and 40.8 at 4° from [10−1], with a harmonic mean of 28.2."]}, "run_times": {"this_property": ["r²SCAN single point with band energies, 15 runs (10 atoms, 200 k-points): from 16 s (bands at 112 k-points) to 38 s (bands at 989 k-points) on 16 vCPUs, summing to 7.5 min.", "BoltzTraP2, band interpolation and Boltzmann transport, 4 runs (10 atoms): from 4 s (5 bands, 257 irreducible k-points) to 18 s (5 bands, 1,713 irreducible k-points) on 4 vCPUs (AMD EPYC), summing to 34 s.", "BoltzTraP2, band interpolation and Boltzmann transport (10 atoms, 5 bands, 5,931 irreducible k-points): 83 s on 32 vCPUs (Intel Xeon).", "Together these used 2.8 vCPU-hours."]}}